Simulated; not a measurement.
{"material": "amorphous SiO₂/largely crystalline HfO₂ with an oxide layer of 75% Mo and 25% Tc", "family": "dipole layers between amorphous silica and largely crystalline hafnia", "design": {"dopant": "Tc", "codopant": "Mo", "share": 75}, "added_cations_1e14_per_cm2": {"Mo": 5.44, "Tc": 1.81}, "method": "Learned potentials made this structure. NEP89 quenched the two films, and PET-MAD relaxed them, and then, with every mass set to 25 u, melted the middle of the stack at 5000 K, held it at 3200 K for 4.5 ps, cooled it to 1400 K in 9 ps and then to 100 K, and relaxed it. r²SCAN at 500 eV (PAW, Γ point, dipole correction) then relaxed it for up to 12 steps, towards 0.12 eV/Å. Atoms tagged 0 stayed where the potentials put them, and those tagged 2 moved as one body. The undoped stacks' and crystalline oxides' values were calculated beforehand in the DFT code, with the same PAW files. A threshold shift is the vacuum step of a blank, which is the same stack with a layer of HfO₂, less this stack's. In trials with Tc alone, no chain of bonds joined the silica to the hafnia in 8 of 11 cells. The shift of such a cell is that of two separate faces with the oxide between them, and not of a bonded gate stack.", "check_against_measurements": "This method missed its check: for six elements, differences between mean shifts were 0.32 V off, where 0.25 was allowed and predicting no change gives 0.44. That supports a large change's direction, and not its size. The other quantities are unchecked. No measured shift was compared for Mo. No measured shift was compared for Tc.", "limits": "There is no silicon channel, gate metal or fixed charge, and the layer was put at the interface by hand. The potentials have no explicit long-range electrostatics. PET-MAD's energies favour large dipoles more than r²SCAN's do, so it probably exaggerates differences between layers. The slab's free faces can set its gap. The melt's height is fixed by an assumed volume for each oxide, which the added thickness mostly repeats.", "note": "This is one small glass. Its step scatters from glass to glass by 0.6 to 1.2 V, depending on the layer, so only the mean of many is a prediction. A state's shares are as the DFT code divides it among the atoms, and another division would give other shares.", "zero_of_the_shifts": "The blank only adds HfO₂ to HfO₂, which should shift nothing, yet its vacuum step lies 0.26 ± 0.05 V from that of the stack with no layer, for an unknown cause. So the zero of these shifts is unsure by about that much, and those from the blank were mostly more negative than the measured ones.", "r2SCAN": {"vacuum_step_hafnia_less_silica_eV": -0.685, "slab_gap_eV": 2.274, "highest_filled_state_shares": {"O": 0.95, "Si": 0.0, "Hf": 0.05, "Tc": 0.0, "Mo": 0.0}, "lowest_empty_state_shares": {"O": 0.44, "Si": 0.01, "Hf": 0.0, "Tc": 0.19, "Mo": 0.35}, "threshold_shift_V": -0.732, "largest_force_left_eV_per_angstrom": 0.103, "dopants": {"Mo": {"effective_coordination_number": 4.03, "oxygen_bond_angstrom": 1.791, "share_of_its_oxygens_on_Si": 0.28, "share_of_its_oxygens_on_Hf": 0.28}, "Tc": {"effective_coordination_number": 3.72, "oxygen_bond_angstrom": 1.707, "share_of_its_oxygens_on_Si": 0.12, "share_of_its_oxygens_on_Hf": 0.12}}, "Si_O_Si_bridges": 44, "oxygens_on_one_Si": 8, "O_O_bonds": 0}, "structure_from_the_learned_potentials": {"cell_angstrom": [10.5, 10.5, 31.0], "elements": "O O O O O O Si O O O O O Si Si O O Si O O Si O O Si Si O O O Si O Si Si O O O O O Si O O O Si O O Si Si Si O Si Si Si Si Si O O Si Si O O O O O Si O O Si O O O O O O O Hf O Hf Hf O Hf Hf Hf O Hf O O O O O O O Hf Hf O Hf Hf O O O O Hf O O O Hf O O O O Hf O O O O O Hf O O O Hf Hf Hf O Hf O O O Hf Hf O O O O O O O O O O Hf Hf O O O Hf O O O O O O O Tc O O O O O O O O O O Tc O O Mo O O Mo O O O Mo O Mo Mo Mo O", "tags": "110111010000111101000011111101010110011010100010111110011111100110000001211121212222122121212111212211212112111221112111122221221122122221211122111111111111111111111111111111111", "positions_angstrom": [[9.044, 5.928, 10.281], [5.226, 8.741, 17.415], [5.738, 10.232, 6.144], [1.12, 9.776, 11.042], [2.184, 4.345, 14.171], [4.95, 2.516, 9.322], [6.43, 6.566, 7.372], [10.44, 7.498, 11.87], [1.25, 0.537, 7.257], [0.655, 1.933, 5.137], [3.642, 8.702, 6.582], [6.142, 5.999, 8.894], [3.808, 4.662, 14.02], [5.208, 6.95, 9.825], [10.049, 1.39, 8.968], [5.163, 0.892, 13.195], [0.728, 7.141, 7.773], [2.293, 1.831, 9.297], [9.621, 7.134, 5.227], [8.644, 1.46, 8.111], [10.139, 5.967, 7.531], [3.02, 0.403, 5.464], [3.959, 7.353, 12.422], [8.485, 3.724, 13.713], [4.689, 8.835, 12.492], [6.298, 2.277, 11.475], [8.746, 8.593, 10.271], [1.077, 8.577, 12.216], [0.461, 9.756, 5.032], [5.132, 10.343, 11.924], [0.999, 1.764, 8.294], [4.456, 6.462, 11.158], [2.16, 6.698, 7.121], [0.608, 7.372, 9.383], [6.924, 4.325, 10.29], [4.944, 6.432, 6.658], [1.363, 0.512, 5.641], [7.602, 2.299, 9.016], [6.655, 10.26, 11.316], [7.773, 0.113, 7.885], [3.861, 1.278, 9.364], [8.379, 9.39, 5.715], [7.2, 2.706, 13.863], [7.14, 9.61, 6.772], [4.124, 10.233, 6.522], [3.674, 7.267, 7.293], [4.657, 3.537, 13.186], [10.28, 2.947, 6.122], [9.818, 7.348, 10.383], [7.368, 8.822, 11.123], [0.906, 3.739, 15.014], [6.428, 2.827, 9.981], [7.24, 6.049, 12.208], [0.056, 8.493, 7.178], [9.87, 8.713, 5.725], [5.828, 2.389, 13.004], [9.968, 3.364, 14.33], [1.521, 1.918, 12.568], [4.072, 6.216, 13.584], [4.522, 4.596, 15.476], [7.139, 10.222, 16.137], [9.252, 5.818, 6.174], [8.962, 2.128, 6.66], [6.214, 8.094, 10.278], [8.016, 5.057, 11.19], [9.746, 4.379, 5.531], [3.961, 7.389, 8.888], [6.796, 8.162, 7.436], [7.65, 5.815, 6.58], [4.055, 0.388, 8.015], [0.745, 3.134, 7.437], [4.133, 0.382, 10.719], [5.152, 6.661, 24.438], [8.699, 4.209, 21.69], [5.088, 0.376, 20.598], [8.553, 5.78, 20.448], [5.151, 2.777, 25.912], [6.883, 8.318, 21.84], [3.401, 4.073, 25.542], [1.661, 0.406, 20.548], [1.652, 2.778, 25.914], [6.903, 9.324, 25.539], [10.402, 0.295, 24.153], [6.901, 2.824, 23.957], [8.665, 9.436, 22.203], [5.154, 8.03, 25.909], [5.151, 10.47, 25.964], [3.444, 9.758, 20.306], [3.4, 2.823, 23.957], [1.728, 5.714, 20.659], [3.402, 9.324, 25.539], [6.944, 9.784, 20.348], [6.899, 4.074, 25.542], [10.458, 3.005, 21.806], [5.159, 9.442, 22.114], [1.602, 4.224, 22.106], [3.402, 0.296, 24.15], [5.448, 1.12, 18.636], [8.65, 6.66, 24.44], [10.405, 8.074, 23.953], [1.63, 9.455, 22.02], [8.661, 1.696, 22.34], [10.402, 9.321, 25.54], [1.619, 1.663, 22.269], [3.403, 5.546, 24.152], [0.372, 4.198, 19.926], [5.259, 1.681, 22.226], [1.651, 6.66, 24.437], [5.35, 3.61, 17.595], [10.333, 2.739, 17.752], [2.015, 8.768, 18.327], [8.652, 8.029, 25.91], [8.651, 10.47, 25.968], [6.903, 3.098, 21.849], [5.207, 4.23, 22.062], [3.37, 6.979, 20.394], [10.403, 2.821, 23.96], [8.711, 0.331, 20.761], [10.391, 8.292, 21.832], [3.396, 3.104, 21.841], [7.765, 2.309, 17.584], [5.153, 1.41, 24.439], [3.403, 8.073, 23.955], [1.651, 5.219, 25.965], [5.151, 5.22, 25.966], [5.065, 5.696, 20.574], [1.652, 1.41, 24.441], [8.653, 2.779, 25.914], [6.874, 6.86, 20.336], [6.639, 4.214, 19.938], [8.648, 5.22, 25.968], [6.9, 5.546, 24.152], [1.636, 6.948, 22.305], [6.905, 8.074, 23.954], [1.651, 8.028, 25.908], [6.904, 0.298, 24.151], [1.653, 10.469, 25.967], [3.402, 8.37, 21.844], [10.401, 4.074, 25.543], [2.273, 10.246, 16.006], [5.156, 6.93, 22.27], [8.575, 6.908, 22.266], [8.654, 1.411, 24.442], [10.399, 5.546, 24.154], [1.253, 6.038, 18.513], [0.432, 7.817, 16.302], [10.223, 0.182, 16.66], [7.884, 8.16, 17.784], [9.36, 7.292, 14.312], [3.383, 1.712, 20.443], [6.732, 8.689, 16.674], [10.314, 6.773, 20.455], [10.332, 9.659, 20.271], [7.967, 5.105, 14.431], [0.698, 9.624, 13.452], [1.759, 0.962, 18.383], [1.464, 2.326, 15.651], [10.365, 1.623, 20.384], [6.659, 7.513, 15.209], [7.178, 1.813, 20.306], [2.404, 7.738, 12.388], [1.248, 0.849, 16.734], [3.154, 6.584, 16.518], [4.89, 5.916, 18.458], [7.805, 6.918, 13.864], [7.638, 8.391, 12.682], [9.387, 1.089, 12.114], [6.454, 2.604, 18.588], [8.806, 4.005, 12.141], [3.385, 4.493, 20.342], [8.946, 5.134, 18.372], [0.5, 0.601, 12.26], [2.676, 4.068, 17.697], [0.024, 4.392, 18.06], [4.02, 5.002, 17.212], [1.69, 7.42, 17.35], [0.538, 4.775, 16.247]]}, "structure_after_r2SCAN": {"cell_angstrom": [10.5, 10.5, 31.0], "elements": "O O O O O O Si O O O O O Si Si O O Si O O Si O O Si Si O O O Si O Si Si O O O O O Si O O O Si O O Si Si Si O Si Si Si Si Si O O Si Si O O O O O Si O O Si O O O O O O O Hf O Hf Hf O Hf Hf Hf O Hf O O O O O O O Hf Hf O Hf Hf O O O O Hf O O O Hf O O O O Hf O O O O O Hf O O O Hf Hf Hf O Hf O O O Hf Hf O O O O O O O O O O Hf Hf O O O Hf O O O O O O O Tc O O O O O O O O O O Tc O O Mo O O Mo O O O Mo O Mo Mo Mo O", "tags": "110111010000111101000011111101010110011010100010111110011111100110000001211121212222122121212111212211212112111221112111122221221122122221211122111111111111111111111111111111111", "positions_angstrom": [[9.079, 5.87, 10.277], [5.555, 8.596, 17.7], [5.738, 10.232, 6.144], [1.26, 9.631, 11.207], [2.426, 4.229, 14.282], [4.967, 2.493, 9.387], [6.43, 6.566, 7.372], [10.513, 7.354, 11.904], [1.25, 0.537, 7.257], [0.655, 1.933, 5.137], [3.642, 8.702, 6.582], [6.142, 5.999, 8.894], [4.043, 4.567, 14.078], [5.195, 6.924, 9.841], [10.049, 1.38, 8.957], [5.28, 0.848, 13.2], [0.728, 7.141, 7.773], [2.3, 1.805, 9.303], [9.621, 7.134, 5.227], [8.644, 1.46, 8.111], [10.139, 5.967, 7.531], [3.02, 0.403, 5.464], [4.019, 7.272, 12.495], [8.686, 3.663, 13.715], [4.684, 8.794, 12.493], [6.468, 2.177, 11.47], [8.787, 8.517, 10.373], [1.134, 8.414, 12.356], [0.461, 9.756, 5.032], [5.173, 10.294, 11.94], [0.999, 1.764, 8.294], [4.423, 6.433, 11.161], [2.16, 6.698, 7.121], [0.62, 7.36, 9.384], [6.915, 4.319, 10.368], [4.944, 6.432, 6.658], [1.363, 0.512, 5.641], [7.61, 2.343, 8.981], [6.698, 10.167, 11.347], [7.773, 0.113, 7.885], [3.877, 1.255, 9.384], [8.379, 9.39, 5.715], [7.392, 2.639, 13.854], [7.14, 9.61, 6.772], [4.124, 10.233, 6.522], [3.674, 7.267, 7.293], [4.846, 3.48, 13.146], [10.28, 2.947, 6.122], [9.865, 7.278, 10.419], [7.397, 8.722, 11.209], [1.124, 3.631, 15.107], [6.463, 2.813, 10.006], [7.348, 6.01, 12.276], [0.056, 8.493, 7.178], [9.87, 8.713, 5.725], [6.004, 2.32, 13.004], [10.188, 3.356, 14.333], [1.782, 1.708, 12.761], [4.284, 6.129, 13.629], [4.873, 4.434, 15.459], [7.316, 10.081, 16.227], [9.252, 5.818, 6.174], [8.962, 2.128, 6.66], [6.252, 7.999, 10.345], [8.072, 5.018, 11.231], [9.746, 4.379, 5.531], [3.961, 7.389, 8.888], [6.796, 8.162, 7.436], [7.65, 5.815, 6.58], [4.055, 0.388, 8.015], [0.745, 3.134, 7.437], [4.179, 0.346, 10.727], [5.427, 6.465, 24.604], [8.959, 3.992, 21.841], [5.362, 0.183, 20.758], [8.865, 5.57, 20.62], [5.426, 2.581, 26.077], [7.155, 8.106, 21.993], [3.676, 3.877, 25.707], [1.932, 0.2, 20.725], [1.927, 2.581, 26.079], [7.178, 9.128, 25.704], [10.677, 0.098, 24.318], [7.176, 2.627, 24.122], [8.934, 9.228, 22.354], [5.429, 7.833, 26.075], [5.426, 10.273, 26.129], [3.711, 9.548, 20.459], [3.675, 2.626, 24.122], [2.011, 5.5, 20.81], [3.677, 9.127, 25.704], [7.214, 9.55, 20.487], [7.174, 3.877, 25.707], [10.725, 2.794, 21.978], [5.437, 9.25, 22.261], [1.867, 4.026, 22.257], [3.677, 0.099, 24.315], [5.685, 1.038, 18.798], [8.925, 6.463, 24.605], [10.68, 7.877, 24.118], [1.907, 9.257, 22.192], [8.94, 1.486, 22.504], [10.677, 9.125, 25.706], [1.886, 1.466, 22.436], [3.678, 5.35, 24.318], [0.605, 4.006, 20.087], [5.509, 1.481, 22.398], [1.926, 6.463, 24.602], [5.98, 3.476, 17.515], [10.713, 2.546, 17.889], [2.445, 8.474, 18.309], [8.927, 7.832, 26.076], [8.926, 10.274, 26.134], [7.169, 2.878, 22.03], [5.494, 4.036, 22.216], [3.654, 6.765, 20.545], [10.678, 2.625, 24.125], [8.976, 0.118, 20.922], [10.674, 8.087, 21.993], [3.668, 2.898, 22.007], [8.21, 1.942, 17.958], [5.428, 1.214, 24.604], [3.678, 7.876, 24.12], [1.926, 5.023, 26.13], [5.426, 5.023, 26.131], [5.337, 5.488, 20.728], [1.927, 1.213, 24.606], [8.928, 2.582, 26.079], [7.172, 6.62, 20.508], [6.902, 3.948, 20.066], [8.923, 5.023, 26.133], [7.175, 5.349, 24.317], [1.916, 6.746, 22.452], [7.18, 7.878, 24.119], [1.926, 7.831, 26.074], [7.179, 0.101, 24.316], [1.928, 10.272, 26.132], [3.68, 8.165, 21.999], [10.676, 3.877, 25.708], [2.504, 10.199, 16.073], [5.432, 6.736, 22.424], [8.872, 6.699, 22.42], [8.929, 1.214, 24.608], [10.674, 5.349, 24.319], [1.579, 5.748, 18.622], [0.929, 7.565, 16.258], [10.452, 0.013, 16.753], [8.24, 8.026, 17.795], [9.448, 7.317, 14.397], [3.641, 1.503, 20.614], [6.977, 8.548, 16.813], [10.606, 6.579, 20.592], [10.615, 9.445, 20.435], [8.179, 5.05, 14.444], [0.711, 9.449, 13.581], [1.977, 0.694, 18.522], [1.596, 2.174, 15.706], [10.631, 1.426, 20.547], [6.764, 7.382, 15.356], [7.394, 1.561, 20.52], [2.445, 7.567, 12.616], [1.454, 0.724, 16.87], [3.574, 6.317, 16.613], [5.239, 5.671, 18.61], [7.915, 6.857, 13.955], [7.66, 8.332, 12.785], [9.641, 1.118, 12.216], [6.806, 2.422, 18.742], [8.925, 3.969, 12.134], [3.662, 4.277, 20.504], [9.184, 4.888, 18.511], [0.681, 0.468, 12.434], [3.227, 3.778, 17.773], [0.291, 4.212, 18.225], [4.522, 4.742, 17.275], [2.087, 7.103, 17.392], [0.803, 4.609, 16.392]]}, "run_times": ["melt and quench of 2 cells with the learned potential PET-MAD, 64 runs (177 atoms): 2,484 to 8,202 s each on 4 vCPUs (AMD EPYC, Intel Xeon).", "r²SCAN relaxation, 128 runs (177 atoms): 149 to 1,150 s each on 16 vCPUs (AMD EPYC, Intel Xeon).", "HSE06 single point, 4 runs (177 atoms): 838 to 1,922 s each on 16 vCPUs (AMD EPYC, Intel Xeon)."]}